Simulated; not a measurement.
{"formula": "SrMg2Ga2N4", "space_group": "Cm", "property": "Seebeck coefficient against doping and temperature", "of": {"carriers": "electrons"}, "method": {"name": "Boltzmann equation at a constant relaxation time, on r²SCAN's bands with spin–orbit coupling", "program": "The DFT code and BoltzTraP2 26.3.1", "known_error": "In our only tests with gaps over 1 eV in r²SCAN, on three oxides and TiCoSb, whose gaps reach 2.2 eV, it fell short of all 14 measured coefficients, typically by a third."}, "notes": ["BoltzTraP2 interpolated the bands from 314 k-points that symmetry leaves distinct, and misses further points near the edges by about 2 meV.", "Each mass is that of one parabolic band with as many electrons and the same conductivity or Seebeck coefficient.", "The values without an axis are for grains of all orientations side by side. In so low a symmetry the axes are the conductivity's principal ones, which are found anew at each doping and temperature.", "While one sign of carrier conducts, the coefficient depends on how the relaxation time changes with energy, and not on its length. The second set of values has scattering in proportion to the density of states, which in doped crystals missed measurements by more, nearly always falling short, and sometimes had the wrong sign.", "The highest power factor is sought among the dopings of 10¹⁷ to 10²¹ per cm³ that give the coefficient the carriers' own sign, and leave the Fermi level within 0.5 eV of the gap.", "Doping only moves the Fermi level in the static crystal's bands, which is crude at 10²¹ per cm³. Phonon drag and polarons are left out, and whether the crystal can be so doped or so heated isn't calculated.", "The remaining notes are on the crystal's structure and ground state.", "The gap in r²SCAN is typically 20 to 30% too narrow, by our tests."], "caution": "Some of these results are doubtful; see the notes after them.", "values": {"net_doping_per_cm3": [1e+18, 1e+19, 1e+20, 1e+21], "seebeck_coefficient_microvolt_per_K": {"300 K": [-303, -128, -34, null], "600 K": [-394, -205, -67, null], "900 K": [-449, -256, -98, null]}, "seebeck_coefficient_with_scattering_by_density_of_states_microvolt_per_K": {"300 K": [-252, -89, -15, null], "600 K": [-340, -155, -32, null], "900 K": [-392, -201, -51, null]}, "seebeck_coefficient_by_axis_microvolt_per_K": {"best conducting": {"300 K": [-303, -128, -35, null], "600 K": [-394, -205, -69, null], "900 K": [-450, -257, -100, null]}, "second": {"300 K": [-303, -128, -34, null], "600 K": [-393, -204, -67, null], "900 K": [-448, -255, -97, null]}, "third": {"300 K": [-302, -127, -34, null], "600 K": [-393, -204, -66, null], "900 K": [-447, -254, -96, null]}}, "conductivity_over_relaxation_time_1e18_per_ohm_m_s": {"300 K": [0.12, 1.2, 9.6, null], "600 K": [0.11, 1.1, 9.4, null], "900 K": [0.11, 1.1, 9.1, null]}, "conductivity_over_relaxation_time_by_axis_1e18_per_ohm_m_s": {"best conducting": {"300 K": [0.13, 1.2, 10, null], "600 K": [0.12, 1.2, 10, null], "900 K": [0.11, 1.1, 9.9, null]}, "second": {"300 K": [0.12, 1.2, 9.7, null], "600 K": [0.12, 1.1, 9.5, null], "900 K": [0.11, 1.1, 9.2, null]}, "third": {"300 K": [0.11, 1.1, 8.8, null], "600 K": [0.11, 1.0, 8.6, null], "900 K": [0.099, 0.97, 8.3, null]}}, "fermi_level_above_the_conduction_band_bottom_eV": {"300 K": [-0.02, 0.06, 0.31, null], "600 K": [-0.11, 0.03, 0.3, null], "900 K": [-0.21, -0.02, 0.28, null]}, "conductivity_mass_in_electron_masses": {"300 K": [0.23, 0.24, 0.29, null], "600 K": [0.25, 0.25, 0.3, null], "900 K": [0.26, 0.27, 0.31, null]}, "seebeck_mass_in_electron_masses": {"300 K": [0.22, 0.23, 0.25, null], "600 K": [0.23, 0.23, 0.25, null], "900 K": [0.24, 0.24, 0.25, null]}, "highest_power_factor_over_relaxation_time_1e10_W_per_m_K2_s": {"300 K": 1.9, "600 K": 5.2, "900 K": 9.3}, "doping_at_that_power_factor_per_cm3": {"300 K": 9e+18, "600 K": 3e+19, "900 K": 5e+19}, "seebeck_coefficient_at_that_power_factor_microvolt_per_K": {"300 K": -133, "600 K": -137, "900 K": -138}, "gap_of_these_bands_eV": 2.3}, "structure": {"cell": {"a": 11.745, "b": 3.339, "c": 8.31, "beta": 134.86}, "sites": [["Sr", "2a", 0, 0, 0], ["Mg", "2a", 0.1823, 0, 0.5488], ["Mg", "2a", 0.6424, 0, 0.8178], ["Ga", "2a", 0.3727, 0, 0.1779], ["Ga", "2a", 0.8181, 0, 0.4563], ["N", "2a", 0.2605, 0, 0.8577], ["N", "2a", 0.4048, 0, 0.6373], ["N", "2a", 0.5976, 0, 0.3474], ["N", "2a", 0.785, 0, 0.1925]], "relaxed_in": "r²SCAN", "starting_structure": "a calculated one from the Materials Project"}, "ground_state": {"method": "r²SCAN", "program": "dft", "energy_above_hull_meV_per_atom": 0, "magnetic_order": "none"}, "notes_on_the_results": {"notes": ["The bands have a gap of 2.30 eV, against a gap of 2.31 eV without spin–orbit coupling.", "Within 0.3 eV of their bottom, the conduction bands have minima at Γ (one valley).", "A null Seebeck coefficient at one doping is where the Fermi level would lie over 0.5 eV beyond the gap, which wasn't calculated."]}, "run_times": {"this_property": ["r²SCAN+SOC single point with band energies, 3 runs (9 atoms, 81 k-points): from 18 s (bands at 104 k-points) to 52 s (bands at 188 k-points) on 16 vCPUs (Intel Xeon), summing to 95 s.", "BoltzTraP2, band interpolation and Boltzmann transport (9 atoms, 16 bands, 314 irreducible k-points): 10 s on 4 vCPUs (AMD EPYC).", "BoltzTraP2, band interpolation and search for valleys (9 atoms, 16 bands, 314 irreducible k-points): 7 s on 4 vCPUs (AMD EPYC).", "Together these used 26 vCPU-minutes."]}}